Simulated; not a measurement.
{"property": "charge levels of a point defect", "host": "silicon", "formula": "Si", "space_group": "Fd-3m", "defect": "Ge on a site of Si", "symbol": "Ge_Si", "method": "The defects' values and the gaps are calculated by DFT, and not measured. The main ones are the hybrid HSE06's, with r²SCAN's beside them where those were obtained. The program is the DFT code, a plane-wave PAW code, at 420 eV, with one mean-value k-point in each supercell. In every functional the cell is held at r²SCAN's lattice, and the host's sites and the distances between them are r²SCAN's. At each charge r²SCAN relaxed many starts in the small cell (sites, bonds made or broken, spins and random moves), and the best of those in the main cell. HSE06 then relaxed the best few at the charges that might be stable, with further starts where a carrier might settle on one atom. In the main cell the lowest states' energies add r²SCAN's change from that k-point to a 2×2×2 mesh. Charged cells have Kumagai and Oba's correction (Phys. Rev. B 89, 195205), by our own code, with the static permittivity. Band edges are the perfect crystal's in the same functional, a hybrid's from a coarse mesh plus r²SCAN's change to a fine one, and they aren't shifted to the measured gap. As a check of the size, r²SCAN's lowest structures were relaxed again in the large cell. There is no spin–orbit coupling, dispersion term or vibrational energy. Each run's spin is collinear and fixed. Open shells with no net spin were tried only on dangling bonds in a covalent crystal, or where some moments had turned over by themselves. Holes on separate anions were mostly tried only with parallel spins, so their net spin is undecided.", "known_error": "Against 60 measured levels of pairs, most of them in Si and none a deep one in an oxide, this method's HSE06 missed by 0.09 eV on average and by at most 0.42, so close levels or spins may be in the wrong order, and 14 of the 60 came out metastable or at or beyond a band's edge. Against 18 measured binding energies HSE06 missed by 0.21 eV on average and by at most 0.74, nearly always binding too strongly. Other functionals' values weren't checked against measurements. Levels in wide-gap oxides and nitrides are probably less sure, since they move with the share of exact exchange. The large cell moved about 95% of r²SCAN's levels and bindings by 0.09 eV or less, though it tends to move a layered host's further. Searching 61 defects again, with three times the random moves, found a lower state in HSE06 for 5 of them, by 0.2 to 0.5 eV, and at 7 of 183 stable charges.", "definitions": "Each charge has the lowest sites, shape and spin that were found for it, so a level may join states on unlike sites. Levels are thermodynamic. Stable charges, structures and unlabelled values are HSE06's. A level at or just beyond an edge is of a localised state, and may lie inside the real gap, above all where HSE06's is too narrow. Another functional's values are for the same charges, from its own valence band, and may lie outside its own gap. They're left out where no such state was obtained in it, or its lowest isn't counted. A state isn't counted if a carrier has over 30% of its weight spread on the far half of the atoms, so shallow, hydrogen-like levels are missing, and such a donor or acceptor shows as charged across the gap. Nor is one in which the host breaks down at an extreme charge, by joining its anions with more holes than the parts bring or by further atoms leaving their sites, though most that have a milder charge's shape do count, as do most pairs with v_O at +2. Such states weren't searched in full. A state's energy is its cell's less the perfect cell's, with its electrons exchanged at the valence band's top and no reservoir for its atoms. Its nearest atoms are in Å from its middle. An atom's moment is the spin in its share of the cell, which can be a neighbour's dangling bond's. A small v is a vacancy.", "notes_with_values_in_HSE06_unless_they_name_another_method": [], "band_gap_eV": {"HSE06": 1.14, "r2SCAN": 0.77}, "stable_charges_in_HSE06": [0], "charge_transition_levels": [], "states": [{"method": "HSE06, with r²SCAN's change to the finer mesh in its energy", "charge": 0, "stable_for_fermi_levels_eV": [0.0, 1.14], "net_spin_μB": 0, "structure": "One Ge lies on a 4-fold site of Si, with 4 Si at 2.39 to 2.40 Å.", "energy_eV": {"HSE06": -3659.523}, "of_which_Kumagai_Oba_correction_eV": 0, "nearest_atoms": ["Ge 0.00 0.00 0.00", "Si -1.38 -1.38 -1.38", "Si -1.38 1.38 1.38", "Si 1.38 -1.38 1.38", "Si 1.38 1.38 -1.38"]}], "search": {"charges_tried": [-2, -1, 0, 1, 2], "r2SCAN_relaxations_in_the_small_cell": 208, "r2SCAN_relaxations_in_the_main_cell": 5, "HSE06_relaxations": 1}, "host_crystal": {"lattice": "relaxed in r²SCAN", "primitive_cell_Å": ["0.0000 2.7221 -2.7221", "-2.7221 -2.7221 0.0000", "0.0000 2.7221 2.7221"], "atoms_Å": ["Si -2.0415 0.6805 -2.0416", "Si -0.6805 2.0416 2.0416"], "static_permittivity_in_r2SCAN_xx_yy_zz": [11.7, 11.7, 11.7], "supercells": {"small": {"atoms": 64, "nearest_image_Å": 10.9}, "main": {"atoms": 216, "nearest_image_Å": 16.3, "matrix": [[-3, -6, -3], [-3, 0, 3], [-3, 0, -3]], "k_point": [0.23, -0.23, -0.25]}, "large": {"atoms": 512, "nearest_image_Å": 21.8}}}, "run_times": ["search of many r²SCAN relaxations, four at a time, in the small cell, 5 runs (64 atoms): 275 to 778 s each on 16 vCPUs (AMD EPYC).", "r²SCAN relaxation, in the main cell, 6 runs: 70 to 203 s each on 8 vCPUs (AMD EPYC).", "HSE06 band edges, in the primitive cell (2 atoms): 7 s on 32 vCPUs (AMD EPYC).", "r²SCAN band edges, in the primitive cell, 2 runs (2 atoms): 6 to 14 s each on 32 vCPUs (AMD EPYC).", "HSE06 relaxation, in the main cell, 2 runs: 7 to 8 s each on one H100.", "r²SCAN single point, in the main cell on 2×2×2 k-points, 3 runs: 87 to 131 s each on 16 vCPUs (AMD EPYC).", "r²SCAN single point, in the main cell: 61 s on 8 vCPUs (AMD EPYC).", "r²SCAN relaxation, in the large cell: 113 s on 32 vCPUs (AMD EPYC).", "r²SCAN relaxation, in the large cell: 7 s on one H100."]}